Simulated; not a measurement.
{"formula": "MoS2", "space_group": "P6_3/mmc", "property": "point defect", "of": {"defect": "interstitial Zn"}, "method": {"name": "r²SCAN+rVV10 supercell at one k-point, searched from several starting structures in PBEsol, corrected for its size, and set against HSE06's band edges, with the energies of the states that are stable or nearly so from a larger supercell of 114 atoms", "program": "VASP 6.6.1, with our DFT code for the band edges and the permittivity, and pydefect 0.10.1 for the correction", "known_error": "This sort of defect wasn't checked systematically, but donors' levels deeper than 0.1 eV were 0.4 eV from measured ones on average, and anion vacancies' 0.6 eV; formation energies were 0.5 eV off for Schottky and Frenkel pairs, nearly all in halides, and a like calculation of neutral oxygen vacancies was 0.8 eV off; those tests had no larger supercell."}, "notes": ["Charges from +2 to 0 were calculated, in a supercell of 54 atoms whose images lie 9.5 Å apart. There, at one mean-value k-point, away from Γ, VASP relaxed nine defect structures with PBEsol, and then, with r²SCAN+rVV10, the best at each charge that the defect held. A relaxation stops, often at its first step in the second functional, once it is predicted to gain under 4 meV more in the first or 8 meV in the second, and that gain is counted. One that runs out of steps may have up to 50 meV left. The size correction (after Kumagai and Oba) uses a static permittivity of 5.8 to 14.8 by axis.", "Each charge's spin was chosen at a k-point that splits degenerate levels, and in PBEsol unless another came close there, so a higher one may be the true one. Only its likeliest places were calculated, so a lower one may have been missed. Only the nearest neighbours are listed, so longer bonds may be left out."], "caution": "Some of these results are doubtful; see the notes after them.", "structure": {"cell": {"a": 3.173, "c": 12.435}, "sites": [["Mo", "2c", "1/3", "2/3", 0.25], ["S", "4f", "1/3", "2/3", 0.6249]], "relaxed_in": "r²SCAN+rVV10", "starting_structure": "a measured one from the Crystallography Open Database"}, "values": {"host_band_gap_eV": 1.47, "stable_charges": [2, 1, 0], "further_charges_may_be_stable": true, "transition_levels": [{"charges": "+2/+1", "above_valence_band_eV": 0.53, "below_conduction_band_eV": 0.94}, {"charges": "+1/0", "above_valence_band_eV": 0.85, "below_conduction_band_eV": 0.62}], "formation_energy_with_fermi_level_at_valence_band_top_eV": {"+2": 0.62, "+1": 1.15, "0": 2.0}, "formation_energy_with_fermi_level_in_mid_gap_eV": 1.89, "growth_for_these_energies": {"favours_the_defect": "most", "chemical_potentials_from_elements_at_0_K_eV": {"Zn": -0.46}, "in_equilibrium_with": ["elemental Mo", "solid ZnS from the Materials Project"]}, "unpaired_electrons": {"+2": 0, "+1": 1, "0": 0}, "capture_of_a_carrier": {"charge_before": 0, "captures": "hole", "zero_phonon_line_eV": 0.85, "relaxation_energy_eV": 0.03, "mean_phonon_energy_meV": null, "huang_rhys_factor": null, "classical_barrier_to_nonradiative_capture_eV": null, "emission_peak_if_radiative_eV": 0.82, "emission_width_at_300_K_eV": 0.09}}, "ground_state": {"method": "r²SCAN+rVV10", "program": "our DFT code", "energy_above_hull_meV_per_atom": 0, "magnetic_order": "none"}, "notes_on_the_results": {"notes": ["Aligned by the mean electrostatic potential, HSE06's valence-band top lies 0.28 eV below r²SCAN+rVV10's, and its conduction-band bottom 0.18 eV above r²SCAN+rVV10's, whose gap is 1.02 eV with the supercell's settings. Unless it is said below, a deep level stays put while those edges move, so its depth changes by that edge's shift.", "With r²SCAN+rVV10, VASP also relaxed the states that are stable or nearly so in a larger supercell, of 114 atoms whose images lie 13.8 Å apart, and corrected them likewise. That changed their energies by +0.27 eV at +2, +0.04 eV at +1 and −0.05 eV at 0. The results include those changes, while the structures, the relaxation that follows a capture and any other state's energy are the first cell's. Counting from the valence-band top, the first cell alone gave (+2/+1) at 0.77 eV; (+1/0) at 0.94 eV. A still larger cell might move (+2/+1) by up to as much again, either way.", "At a charge of +2, it has 6 S at 2.45 Å. At a charge of +1, with one unpaired electron and 75% of the atoms' spin on one Zn and six Mo, it has 6 S at 2.46 Å. At a charge of 0, it has 6 S at 2.46 Å.", "From its element at 0 K, whatever else that would form, it costs 0.46 eV less.", "At a charge of 0 the defect can capture a hole from the valence-band top, which frees 0.85 eV. The atoms then move, by 0.8 amu^½ Å in mass-weighted distance, and give 0.03 eV to phonons, so the emission peaks at 0.82 eV. They relax too little within the cell for the phonons' energy to be told from noise, but by a classical estimate the band is 0.09 eV wide at half its height at 300 K. As it came, that energy is 29 meV, for a Huang–Rhys factor of 0.9, which is only for information. The two states' parabolas cross 6.5 eV up, which is the classical barrier to capture without light. Any error in HSE06's gap passes into these energies. With so little relaxation the barrier can't be told from noise either. In our tests in GaN, this method's emission peaks were 0.15 to 0.9 eV too low.", "No run was made at a negative charge, since the search stops where PBEsol shows no level of the defect's own for more electrons, so such a state isn't ruled out.", "The functionals r²SCAN+rVV10 and HSE06 agree that this defect can turn positive (a donor level), and that it is stable at a charge of +2, +1 and 0. A level counts here however deep it is, and needn't dope the crystal. Further charges may be stable in each. Of the levels that can be compared, (+1/0) differs most: r²SCAN+rVV10 and HSE06 put it 58% and 65% of the way up their gaps, and differ by 7% of the gap. These results aren't independent: the hybrid starts from r²SCAN+rVV10's structures and spins and tries no other charge, and r²SCAN+rVV10 takes HSE06's band edges. The defect wasn't calculated in DD-RSH-CAM.", "Across a series of dopants between the atoms in this crystal, r²SCAN+rVV10 and HSE06 mostly agree on the trend of the levels that both give as values. Among 18 dopants, 64 pairs of those levels have the same charges and lie at least 5% of the gap apart in some functional, and both put 55 of these pairs in the same order. That leaves out any level that one of them doesn't settle, on which they may agree less. On whether a dopant can turn positive, negative, both or neither anywhere in the gap, they agree for 22 of the 23 whose stable charges both give. DD-RSH-CAM has too few of those levels to be compared.", "The remaining notes are on the crystal's structure and ground state.", "At its size, the gap in r²SCAN+rVV10 is typically 20 to 40% too narrow, by our tests, and can be under half the real one."]}, "run_times": {"this_property": ["Our DFT code, r²SCAN single point, 2 runs (6 atoms): 4 s (98 k-points) and 9 s (432 k-points) on 4 vCPUs (Intel Xeon).", "Our DFT code, r²SCAN single point with band energies, 4 runs (6 atoms): from 7 s (98 k-points, bands at 8 k-points) to 11 s (98 k-points, bands at 79 k-points) on 4 vCPUs (Intel Xeon), summing to 34 s.", "Our DFT code, HSE06 single point with band energies (6 atoms, 243 k-points, bands at 4 k-points): 47 s on 16 vCPUs (Intel Xeon).", "Our DFT code, r²SCAN DFPT Γ-point phonons, permittivity and Born charges with their ground state (6 atoms, 243 k-points, further k-points of its own for the field's response): 12 s on 16 vCPUs (Intel Xeon).", "pydefect, finite-size charge corrections, 11 runs: 2 to 3 s each on 4 vCPUs (AMD EPYC), summing to 27 s.", "Its runs, timed or not, include those on the perfect crystal, and any on an element, but not those behind its hull of competing phases."]}}